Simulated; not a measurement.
{"formula": "ScMgAgIn", "space_group": "F-43m", "property": "plasma frequency and Fermi velocity", "method": {"name": "r²SCAN", "program": "The DFT code and BoltzTraP2 26.3.1", "known_error": "In our tests on 28 metals, its plasma frequencies missed the measured ones by 13% in the median and were mostly too high, most of all in the magnets Fe and FeSn, at 1.7 and 2.6 times the measured."}, "notes": ["BoltzTraP2 interpolated the bands from 104 irreducible k-points. The sums over the Fermi surface are at 300 K, without spin–orbit coupling. The plasma frequency is Drude's, unscreened. All electrons are taken to have one mean free path λ, which isn't calculated. Correlations that make electrons heavier are left out."], "structure": {"cell": {"a": 6.879}, "sites": [["Sc", "4a", 0, 0, 0], ["Mg", "4b", 0.5, 0.5, 0.5], ["Ag", "4c", 0.25, 0.25, 0.25], ["In", "4d", 0.75, 0.75, 0.75]], "relaxed_in": "r²SCAN", "starting_structure": "a calculated one from the Open Quantum Materials Database"}, "values": {"plasma_frequency_eV": 5.09, "rms_fermi_velocity_1e5_m_per_s": 7.71, "resistivity_times_mean_free_path_1e-16_ohm_m2": 14.7}, "ground_state": {"method": "r²SCAN", "program": "dft", "energy_above_hull_meV_per_atom": 35, "magnetic_order": "none"}, "notes_on_the_results": {"notes": ["On their own k-mesh, these sums have 0.34 states per eV and atom at the Fermi level."]}, "run_times": {"this_property": ["r²SCAN single point with band energies, 3 runs (4 atoms, 8×8×8 k-mesh): from 8 s (bands at 45 k-points) to 18 s (bands at 320 k-points) on 4 vCPUs (AMD EPYC), summing to 35 s.", "BoltzTraP2, band interpolation and Boltzmann transport, 2 runs (4 atoms, 3 bands): 7 s (45 irreducible k-points) and 9 s (104 irreducible k-points) on 4 vCPUs (AMD EPYC).", "Together these used 3.4 vCPU-minutes."]}}